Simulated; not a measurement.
{"formula": "BiCo3O8", "space_group": "C2/m", "property": "altermagnetism and spin splitting", "method": {"name": "r²SCAN+U (U = 2.3 eV on Co)", "program": "dft", "known_error": "Its classing of a given order agreed with a second analysis for all 137 antiferromagnets in our tests, so it is as sure as the calculated order and structure."}, "notes": ["The values leave out spin–orbit coupling.", "The remaining notes are on the crystal's structure and ground state.", "In our tests on oxides, the gap in r²SCAN with a U missed measured ones by 0.5 eV on average, and was about as often too wide as too narrow.", "r²SCAN+U can choose the wrong magnetic order, or give one to a crystal that really has none.", "With a U, an order of the d orbitals can distort a crystal far more than it really does."], "caution": "The crystal's structure or ground state is in some doubt; see the notes after the results.", "structure": {"cell": {"a": 9.623, "b": 5.602, "c": 6.133, "beta": 122.1}, "sites": [["Bi", "2a", 0, 0, 0], ["Co", "2c", 0, 0, 0.5], ["Co", "4f", 0.25, 0.25, 0.5], ["O", "4i", 0.2338, 0, 0.684], ["O", "4i", 0.2571, 0, 0.2944], ["O", "8j", 0.0216, 0.2352, 0.2955]], "relaxed_in": "r²SCAN+U (U = 2.3 eV on Co)", "starting_structure": "a calculated one from the Materials Project"}, "values": {"is_altermagnet": false, "largest_spin_moment_within_a_sphere_μB": 1.04, "best_other_order_less_best_altermagnet_meV_per_magnetic_atom": -3.7}, "ground_state": {"method": "r²SCAN+U", "program": "dft", "energy_above_hull_meV_per_atom": 196, "magnetic_order": "antiferromagnetic"}, "notes_on_the_results": {"notes": ["In the calculated order, spins are opposed in all of the Co2–Co2 pairs at 2.80 Å. An element's sites are numbered as they come in the structure. The real crystal's pattern can be another.", "It isn't an altermagnet, since a translation takes one spin's atoms to the other's, which makes the two spins' bands the same at every k-point. Of the orders that were searched, the best altermagnet lies 3.7 meV per magnetic atom higher. That compares the best order of each sort on the structure and k-points of the search's rougher runs, and so leaves out what each gains by relaxing.", "The remaining notes are on the crystal's structure and ground state.", "The crystal's relaxation began in space group R-3m with 12 atoms in the primitive cell, and didn't keep that symmetry.", "Another structure of this formula, one from the Materials Project in space group P4_32_12, lies 14 meV per atom below the crystal."]}}